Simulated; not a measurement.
{"formula": "AgGa2", "space_group": "P-3m1", "property": "optical response and colour of a metal", "method": {"name": "r²SCAN", "program": "dft", "known_error": "In our tests on 21 metals, its reflectance near 633 nm missed the measured one by 4 percentage points in the median, but by 19 to 28 in copper, TiN and AuAl₂, and in an earlier test by 38 in VN."}, "notes": ["The spectrum is that of independent particles, without local fields or spin–orbit coupling. The free electrons' damping isn't calculated, but taken as 0.1 eV. The transitions between bands are smeared by 0.1 eV, and their lifetimes, which would smooth peaks and dips, are left out.", "A reflectance is a flat surface's at normal incidence, and the colour is that of its mirror reflection in daylight. They and ε are means over polarisations. The film is free-standing and has that mean ε, and the sunlight is AM1.5G. The sphere is far smaller than the wavelength, and a value for a range is a mean over photon energy.", "r²SCAN puts the filled d bands of Ag too high, so any transitions from them begin too low, in a true metal by some tenths of an eV.", "The lowest plasmon is taken as the first energy at which ε₁ rises through zero with an ε₂ under 2, or under 5 if that zero is sharp. The strongest peak of energy loss can lie far higher. Over 8 eV ε₁ often grazes zero, so the plasmon can be many eV wide, and another zero could have counted. Its energy hasn't been tested against measurement."], "structure": {"cell": {"a": 3.064, "c": 6.335}, "sites": [["Ag", "1a", 0, 0, 0], ["Ga", "2d", "1/3", "2/3", 0.3342]], "relaxed_in": "r²SCAN", "starting_structure": "a calculated one from the Alexandria database"}, "values": {"unscreened_plasma_energy_of_free_electrons_eV": 8.55, "least_unscreened_plasma_energy_over_polarisations_eV": 6.54, "polarisation_of_plasmon_and_onset": "across c", "lowest_plasmon_eV": 12.26, "interband_onset_eV": null, "reflectance_percent": {"450 nm": 81, "550 nm": 77, "633 nm": 77, "650 nm": 77}, "permittivity_at_633_nm": {"ε1": -21, "ε2": 24}, "interband_ε2": {"0.5 eV": 88, "0.75 eV": 85, "1 eV": 54, "1.25 eV": 37, "1.5 eV": 33, "2 eV": 23, "3 eV": 12, "5 eV": 2.9}, "plasmonic_quality_−ε1/ε2_at_633_nm": 0.89, "colour_CIELAB": {"L*": 91, "a*": 1, "b*": -3, "C*": 3}, "sunlight_absorbed_by_an_opaque_piece_percent": 20, "daylight_through_a_10_nm_film_percent": 14, "width_of_hyperbolic_range_eV": 0.0, "absorption_of_a_small_sphere_in_water_um2_per_um3": {"400 to 700 nm": 5.6, "700 to 1350 nm": 2.4}, "mean_interband_ε2_from_800_to_2500_nm": 58}, "ground_state": {"method": "r²SCAN", "program": "dft", "energy_above_hull_meV_per_atom": 53, "magnetic_order": "none"}, "notes_on_the_results": {"notes": ["The free electrons' plasma energy is 8.55 eV (9.4 across c and 6.5 along c). The plasmon is given for light polarised across c, where the crystal conducts best. With the transitions between bands, the lowest plasmon lies at 12.26 eV, where that polarisation's ε₁ rises through zero and ε₂, with the free electrons' part, is 0.69.", "Up to 8 eV, the mean ε₂ of the transitions between bands has a local peak of 95 at 0.6 eV. For light polarised across c, the ε₂ of the transitions between bands is already over 1 at 0.3 eV, the lowest energy that is looked at, so no onset is given. A clear window, in which it stays under 1 just above the plasmon, is looked for only where the plasmon lies under 5 eV.", "At 633 nm, by axis, ε is −37 + 19i across c and 9.5 + 34i along c. Depending on the polarisation, it reflects 87% across c and 59% along c, a contrast of 28 points.", "The absorption of a small sphere of it in water has no strong, clear peak between 0.5 and 5 eV, but rises to 105 μm² per μm³ by 5 eV. The sphere's plasmon needs ε₁ near −3.5 and a small ε₂.", "From 1.56 eV to 2.35 eV, ε₁ is negative for one polarisation and positive for another. But to count as hyperbolic it has to be larger in size than ε₂ in both, and no such range is 0.05 eV wide. Within that stretch it comes nearest at 1.80 eV, where ε is −44 + 23i across c and 10 + 28i along c.", "The remaining notes are on the crystal's structure and ground state.", "The crystal's relaxation began in space group C2/m with 3 atoms in the primitive cell, and ended within 0.03 Å of the higher symmetry of space group P-3m1."]}, "run_times": {"this_property": ["r²SCAN single point with independent-particle optics (3 atoms, 1,152 k-points, 41 bands, k·p interpolation between the k-points): 58 s on 4 vCPUs (Intel Xeon)."]}}